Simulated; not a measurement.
{"fragment": "cyclo[CCHCHCHCHCH]", "formula": "C6H5", "face": "Rh(100)", "about": "Part of a network of reactions for the thermal atomic layer deposition of Rh on itself. The slab was cut from the crystal at rev-vdW-DF2's lattice (a = 3.811 Å), and is 7.6 Å thick, with its lowest 60% of atoms held. In rev-vdW-DF2 its surface energy is 14% above that of the lowest face that was tried, (111). In rev-vdW-DF2's tests of this slab with Cl, CO and an adatom, a finer k-mesh than the energies' moved an energy of adsorption by up to 0.01 eV (0.6%), a wider cell (where the site was the same) by 0.007 eV (0.4%), and more held layers by 0.02 eV (1.1%), where the percentages are of those energies' mean size.", "method": "Plane-wave PAW DFT. rev-vdW-DF2 made the structures and vibrations, from starts that learned potentials proposed, and r²SCAN+rVV10, optB88-vdW and RPBE are single points on those structures. optB88-vdW is close kin to rev-vdW-DF2, so their agreement shows little, and RPBE has no dispersion, so it binds large fragments too weakly. A star marks what is adsorbed. Each fragment is alone in its cell on a clean face, where a film that grows is crowded and rough. Energies are electronic, with no zero-point energy unless they say so. The slab is Rh80, with its lowest 48 atoms held, in a cell of 1.16 nm² by 25 Å, with a dipole correction. Its k-mesh is 2×2 shifted for structures and 3×3 for energies, which are extrapolated from a Gaussian smearing of 0.2 eV. Each energy had a search for lower electronic states. rev-vdW-DF2's also tested for a magnet, and the other methods have spin only where it found one. Free molecules and solids were relaxed in rev-vdW-DF2 too, in cells and meshes of their own, and each method has one cutoff for them and the slab. Atoms count as bonded within 1.22 times the sum of their covalent radii plus 0.1 Å, and hollows of different stacking aren't told apart. Wavenumbers are with the slab held still, so by the reduced mass the stretch of a bond to one of its atoms is too low, by up to about half where that atom is much the lighter.", "search": "The learned potential PET-MAD relaxed 112 starts, which were made by docking it at random sites. It then tried 96 changes to the lowest. Another learned potential relaxed 144 more starts. DFT relaxed 3 of the proposed structures.", "known_errors": ["Against 9 binding energies of H, O and small molecules on Ru, Rh and Ir, derived from measurements, the mean absolute error was 0.33 eV (29% of the mean size) in rev-vdW-DF2, 0.49 (43%) in r²SCAN+rVV10, 0.33 (29%) in optB88-vdW and 0.29 (25%) in RPBE. In rev-vdW-DF2, all of them were too strong. RPBE's error is mostly that of NH₃ and two alkanes, which it binds too weakly or not at all. In rev-vdW-DF2, 7 differences between them of over 0.2 eV (0.61 on average) were 25% off, and 100% had the right sign. So rev-vdW-DF2 missed our pass mark (0.2 eV and 25%, with differences under 50% off and 85% right in sign). Trends between faces are barely tested. No measured case had a halogen, a precursor or a large ligand, or was on Mo or a compound.", "A random 75 early fragments were searched again, about three times as hard and from another seed. In rev-vdW-DF2 that found a state over 0.1 eV lower (3% of a mean formation energy) in 6 of them, by at most 0.8 eV. The larger ones among them had had about 50 to 65 starts on PET-MAD, where later ones have 112."], "first_starts_that_became_something_else_on_PET-MAD": {"cyclo[CCCHCHCHCH]* + H*": 2, "cyclo[CCHCHCCHCH]* + H*": 1, "cyclo[CCHCCHCHCH]* + H*": 1, "cyclo[CH(C)CH(CH)CHCH]*": 1}, "formation_energy_eV": {"reaction": "6 CH4(g) → cyclo[CCHCHCHCHCH]* + 9.5 H2(g)", "rev-vdW-DF2": 4.88, "r²SCAN+rVV10": 5.42, "optB88-vdW": 4.97, "RPBE": 7.14, "range": "2.26 eV, 40% of their mean size (0.54 eV without RPBE)", "signs": "agree"}, "in_rev-vdW-DF2": {"bonded": "C to 2 Rh; C to 1 Rh (×5)", "bonds_to_the_slab_Å": {"C1–Rh(s)": [1.95, 2.36], "C2–Rh(s)": [2.15], "C4–Rh(s)": [2.2], "C6–Rh(s)": [2.22], "C8–Rh(s)": [2.23], "C10–Rh(s)": [2.11]}, "own_bonds_Å": {"C1–C2": 1.47, "C2–C4": 1.46, "C4–C6": 1.43, "C6–C8": 1.46, "C1–C10": 1.44, "C8–C10": 1.44}, "bader_charge_e": -0.25, "bader_charges_e": {"C1": -0.17, "C2": -0.09, "C4": -0.08, "C6": -0.07, "C8": -0.07, "C10": -0.07}, "work_function_eV": {"clean": 5.37, "with_it": 4.61}, "d_band_centre_of_the_bonded_atoms_when_clean_eV": -1.69, "largest_move_of_a_slab_atom_Å": 0.2, "wavenumbers_cm-1": "97 141 149 285 326 379 439 488 546 556 609 737 765 797 849 854 893 921 951 971 1066 1112 1162 1268 1305 1328 1371 1400 2963 3045 3054 3062 3068", "structure_Å": "C1 0.00 0.00 1.66; C2 -0.21 -1.43 1.93; H3 -1.12 -1.68 2.51; C4 0.99 -2.22 2.18; H5 0.88 -3.22 2.60; C6 2.26 -1.57 2.21; H7 3.13 -2.12 2.58; C8 2.34 -0.11 2.27; H9 3.27 0.34 2.65; C10 1.15 0.69 2.19; H11 1.12 1.73 2.52; Rh(s) 1.79 0.49 0.19; Rh(s) -1.03 0.53 0.10; Rh(s) -0.92 -2.19 0.05; Rh(s) 1.82 -2.28 0.15"}, "run_times": ["a search for a fragment's poses with the learned potential PET-MAD (91 atoms): 551 s on 16 vCPUs (Intel Xeon).", "relaxations with a learned potential, and not DFT (91 atoms): 17 s on one shared H100.", "rev-vdW-DF2 relaxation of a slab, 4 runs (80 to 91 atoms): 67 to 338 s each on 16 vCPUs (AMD EPYC, Intel Xeon).", "rev-vdW-DF2 single point on a slab, with a search for lower electronic states, 3 runs (80 to 91 atoms): 36 to 509 s each on 16 vCPUs (AMD EPYC).", "r²SCAN+rVV10 single point on a slab, with a search for lower electronic states, 2 runs (80 to 91 atoms): 157 to 216 s each on 16 vCPUs (AMD EPYC).", "optB88-vdW single point on a slab, with a search for lower electronic states, 2 runs (80 to 91 atoms): 99 to 129 s each on 16 vCPUs (AMD EPYC, Intel Xeon).", "RPBE single point on a slab, with a search for lower electronic states, 2 runs (80 to 91 atoms): 129 to 153 s each on 16 vCPUs (Intel Xeon).", "rev-vdW-DF2 force constants of an adsorbate by finite differences in the DFT code, 2 runs (91 atoms): 771 to 1,013 s each on 16 vCPUs (AMD EPYC, Intel Xeon)."]}